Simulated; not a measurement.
{"formula": "LaNiBi", "space_group": "F-43m", "property": "band gap", "method": {"name": "HSE06, without phonons or spin–orbit coupling, but for the values that name the coupling", "program": "dft", "known_error": "In our tests on eight compounds of Cr, Fe, Co or Ni without moments, HSE06's gap was always wider than the measured one, by 0.5 to 2.3 eV, about as much as it lay above plain r²SCAN's."}, "notes": ["HSE06's band edges were sought on its k-mesh, at points where the ground state's bands lie at or near their edges, and where its own levels pointed to a narrower gap. So a place that symmetry doesn't fix is usually taken from those bands, and is only rough.", "The change that spin–orbit coupling makes to the gap is from HSE06 made self-consistent with it.", "Coordinates of k are in the reciprocal axes of the conventional cell."], "caution": "The crystal's structure or ground state is in some doubt; see the notes after the results.", "structure": {"cell": {"a": 6.705}, "sites": [["La", "4a", 0, 0, 0], ["Ni", "4c", 0.25, 0.25, 0.25], ["Bi", "4b", 0.5, 0.5, 0.5]], "relaxed_in": "r²SCAN", "starting_structure": "a calculated one from the Open Quantum Materials Database"}, "values": {"band_gap_eV": 0.55, "gap_type": "indirect", "valence_top_at": "Γ", "conduction_bottom_at": "near k = (0.73, 0, 0)", "least_direct_gap_eV": 1.38, "least_direct_gap_at": "Γ", "band_gap_with_spin_orbit_eV": 0.37, "least_direct_gap_with_spin_orbit_eV": 0.93}, "ground_state": {"method": "r²SCAN", "program": "dft", "energy_above_hull_meV_per_atom": 115, "band_gap_eV": 0.5, "band_gap_with_spin_orbit_eV": 0.39, "magnetic_order": "none"}, "notes_on_the_results": {"notes": ["The coupling changes the ground state's gap, and its direct gaps on average, by so little that the bands are taken not to be inverted by it.", "The remaining notes are on the crystal's structure and ground state.", "Learned potentials relaxed some other structures of this formula and put them higher, and DFT didn't calculate them, so one may still be lower."]}, "run_times": {"this_property": ["HSE06 single point with band energies (3 atoms, 6×6×6 k-mesh, bands at 4 k-points): 19 s on 16 vCPUs (AMD EPYC).", "HSE06+SOC single point with band energies (3 atoms, 6×6×6 k-mesh, bands at 2 k-points): 1.7 min on 16 vCPUs (AMD EPYC).", "Together these used 33 vCPU-minutes."]}}